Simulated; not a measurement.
{"formula": "HgZn3Te4", "space_group": "Pmn2_1", "property": "piezoelectric response", "method": {"name": "r²SCAN+rVV10, from the Berry phases and stresses of strained cells, the Born charges and the vibrations at Γ, at 0 K, with the response to a field in r²SCAN", "program": "dft", "known_error": "In our tests of r²SCAN on three crystals like wurtzite, d₃₃ was 2 to 20% from the measured one, and a soft crystal's coefficients, or those whose electrons' and atoms' parts largely cancel, can be much further off."}, "notes": ["The coefficients are the independent ones of one domain, in Voigt's notation, with x along a and y in the plane of a and b. e is for a held strain, and d for a free crystal.", "The values leave out spin–orbit coupling.", "The remaining notes are on the crystal's structure and ground state.", "Without spin–orbit coupling, a narrow gap in r²SCAN+rVV10 of a compound of Sb, Te, Hg or Tl can be too wide as well as too narrow.", "With spin–orbit coupling a gap in r²SCAN+rVV10 is usually too narrow, so it needn't be nearer the real one than the gap without."], "caution": "Some of these results are doubtful; see the notes after them.", "values": {"largest_longitudinal_e_C_per_m2": 0.06, "largest_longitudinal_d_pC_per_N": 1.1, "largest_shear_d_pC_per_N": 2.3, "size_of_hydrostatic_d_pC_per_N": 1.0, "largest_longitudinal_g_mV_m_per_N": 10.2, "largest_thickness_coupling_k2_percent": 0.0, "largest_shear_thickness_coupling_k2_percent": 0.1, "largest_clamped_film_e31f_C_per_m2": 0.04, "largest_harvesting_figure_GPa": 0.0, "e_C_per_m2": {"e15": -0.04, "e24": -0.04, "e31": -0.06, "e32": -0.05, "e33": -0.04}, "d_pC_per_N": {"d15": -2.3, "d24": -2.2, "d31": -0.5, "d32": -0.4, "d33": -0.1}, "elastic_constants_GPa": {"C11": 79.5, "C12": 38.6, "C13": 28.7, "C22": 79.5, "C23": 28.7, "C33": 97.7, "C44": 17.5, "C55": 17.4, "C66": 20.3}}, "structure": {"cell": {"a": 8.719, "b": 7.549, "c": 7.193}, "sites": [["Hg", "2a", 0, 0.1658, 0], ["Zn", "2a", 0, 0.8273, 0.4953], ["Zn", "4b", 0.2496, 0.335, 0.4935], ["Te", "2a", 0, 0.1617, 0.3906], ["Te", "2a", 0, 0.8155, 0.8617], ["Te", "4b", 0.2388, 0.6594, 0.3604]], "relaxed_in": "r²SCAN+rVV10", "starting_structure": "a calculated one from the Alexandria database"}, "ground_state": {"method": "r²SCAN+rVV10", "program": "dft", "energy_above_hull_meV_per_atom": 9, "magnetic_order": "none"}, "notes_on_the_results": {"notes": ["The longitudinal e is largest in size along (x, y, z) = (0.74, 0.00, 0.68), at −0.06 C/m². Of that, +0.18 comes from the electrons with the atoms held, and −0.24 from the atoms' shifts, to which the vibration at 176 cm⁻¹ (62% Zn and 38% Te, by kinetic energy) gives −0.12.", "A plate's most nearly longitudinal thickness vibration has a coupling k² of under 0.1%, however the plate is cut. A shear thickness vibration's k² is up to 0.1%, with the normal along a. Its motion is along (x, y, z) = (0.00, 0.00, 1.00), with an e of 0.04 C/m² in size and a stiffness at zero field of 17.4 GPa. The static permittivity along that normal is 11.8.", "In a film that its substrate holds in the plane, the transverse coefficient e₃₁,f, which is the charge on its faces for a stretch in the plane, is up to 0.04 C/m² in size, with the film's normal along c. The harvesting figure e₃₁,f²/ε is under 0.1 GPa.", "In size, the largest longitudinal d is 1.1 pC/N, along (x, y, z) = (0.81, 0.00, 0.59). The largest voltage coefficient g of a plate with electrodes on its faces, which is d over the free crystal's permittivity, both along its normal, is 10.2 mV m/N, along (x, y, z) = (0.81, 0.00, 0.59). The largest shear coefficient of any cut is 2.3 pC/N in size, with the field along a, and the shear in a plane that contains the field. The hydrostatic coefficient, which is the polarisation that an equal pressure on all sides gives, is 1.0 pC/N in size. For a field along the polar axis, in whichever sense gives the larger result, the least of the three principal strain coefficients is 0.1 pC/N. That is no further from zero than its error of 0.8 pC/N, so its sign isn't settled.", "No total e here reaches 0.1 C/m², and two programs' values can differ by 0.02 C/m², so e and the figures that follow from it are rough."]}, "run_times": {"this_property": ["r²SCAN+rVV10 finite-difference Γ-point phonons with their ground state (16 atoms, 48 k-points): 4.8 min on 16 vCPUs (AMD EPYC).", "r²SCAN DFPT permittivity and Born charges with their ground state (16 atoms, 48 k-points, 180-point k-mesh for the density and further k-points of its own for the field's response): 12 s on one H100 GPU.", "r²SCAN+rVV10 single point with Berry-phase polarisation, 7 runs (16 atoms, 100 k-points): 1.9 to 3.6 min each on 16 vCPUs (AMD EPYC), summing to 19 min.", "Together these used 6.2 vCPU-hours and 12 s of an H100."]}}